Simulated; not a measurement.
{"fragment": "MoHOF3", "formula": "MoHOF3", "face": "Mo(110)", "about": "Part of a network of reactions for the thermal atomic layer deposition of Mo on itself. The slab was cut from the crystal at rev-vdW-DF2's lattice (a = 3.149 Å), and is 6.7 Å thick, with its lowest 50% of atoms held. In rev-vdW-DF2's tests of this slab with Cl, CO and an adatom, a finer k-mesh than the energies' moved an energy of adsorption by up to 0.03 eV (1.5%), a wider cell (where the site was the same) by 0.02 eV (0.8%), and more held layers by 0.02 eV (0.9%), where the percentages are of those energies' mean size. ", "method": "Plane-wave PAW DFT. rev-vdW-DF2 made the structures and vibrations, from starts that learned potentials proposed, and r²SCAN+rVV10, optB88-vdW and RPBE are single points on those structures. optB88-vdW is close kin to rev-vdW-DF2, so their agreement shows little, and RPBE has no dispersion, so it binds large fragments too weakly. A star marks what is adsorbed. Each fragment is alone in its cell on a clean face, where a film that grows is crowded and rough. Energies are electronic, with no zero-point energy unless they say so. The slab is Mo64, with its lowest 32 atoms held, in a cell of 1.12 nm² by 22.5 Å, with a dipole correction. Its k-mesh is 2×2 shifted for structures and 3×3 for energies, which are extrapolated from a Gaussian smearing of 0.2 eV. Each energy had a search for lower electronic states. rev-vdW-DF2's also tested for a magnet, and the other methods have spin only where it found one. Free molecules and solids were relaxed in rev-vdW-DF2 too, in cells and meshes of their own, and each method has one cutoff for them and the slab. Atoms count as bonded within 1.22 times the sum of their covalent radii plus 0.1 Å, and hollows of different stacking aren't told apart. Wavenumbers are with the slab held still, so by the reduced mass the stretch of a bond to one of its atoms is too low, by up to about half where that atom is much the lighter.", "search": "The learned potential PET-MAD relaxed 112 starts, which were made by docking it at random sites. It then tried 96 changes to the lowest. Another learned potential relaxed 144 more starts. DFT relaxed 5 of the proposed structures.", "known_errors": ["Against 9 binding energies of H, O and small molecules on Ru, Rh and Ir, derived from measurements, the mean absolute error was 0.33 eV (29% of the mean size) in rev-vdW-DF2, 0.49 (43%) in r²SCAN+rVV10, 0.33 (29%) in optB88-vdW and 0.29 (25%) in RPBE. In rev-vdW-DF2, all of them were too strong. RPBE's error is mostly that of NH₃ and two alkanes, which it binds too weakly or not at all. In rev-vdW-DF2, 7 differences between them of over 0.2 eV (0.61 on average) were 25% off, and 100% had the right sign. So rev-vdW-DF2 missed our pass mark (0.2 eV and 25%, with differences under 50% off and 85% right in sign). Trends between faces are barely tested. No measured case had a halogen, a precursor or a large ligand, or was on Mo or a compound.", "In all 26 whole reactions that were checked against tabulated enthalpies (of metal halides, carbonyls and RuO₄), all four methods put the way from the gaseous precursor to the film too far uphill, by a mean 1.6 to 1.9 eV a molecule (47% to 57% of the mean size). Their spread doesn't show this error, and how it's shared among the steps is unknown.", "A random 75 early fragments were searched again, about three times as hard and from another seed. In rev-vdW-DF2 that found a state over 0.1 eV lower (3% of a mean formation energy) in 6 of them, by at most 0.8 eV. The larger ones among them had had about 50 to 65 starts on PET-MAD, where later ones have 112."], "first_starts_that_became_something_else_on_PET-MAD": {"MoOF3* + H*": 37, "MoHOF2* + F*": 19, "MoOF2* + F* + H*": 12, "MoHOF* + 2 F*": 8, "others": 13}, "formation_energy_eV": {"reaction": "Mo(solid) + 3 HF(g) + H2O(g) → MoHOF3* + 2 H2(g)", "rev-vdW-DF2": -4.2, "r²SCAN+rVV10": -4.67, "optB88-vdW": -4.58, "RPBE": -2.83, "range": "1.84 eV, 45% of their mean size (0.47 eV without RPBE)", "signs": "agree"}, "in_rev-vdW-DF2": {"bonded": "Mo to 4 Mo; F to 1 Mo (×2); H to 1 Mo; O to 3 Mo", "bonds_to_the_slab_Å": {"Mo1–Mo(s)": [2.51, 2.84, 2.9, 2.98], "F2–Mo(s)": [2.12], "F3–Mo(s)": [2.13], "H5–Mo(s)": [1.93], "O6–Mo(s)": [2.07, 2.08, 2.19]}, "own_bonds_Å": {"Mo1–F2": 2.03, "Mo1–F3": 2.11, "Mo1–F4": 1.89, "Mo1–H5": 1.85, "Mo1–O6": 2.12}, "bader_charge_e": -1.87, "bader_charges_e": {"Mo1": 1.51, "F2": -0.67, "F3": -0.68, "F4": -0.61, "H5": -0.34, "O6": -1.09}, "work_function_eV": {"clean": 4.84, "with_it": 5.26}, "d_band_centre_of_the_bonded_atoms_when_clean_eV": -0.21, "largest_move_of_a_slab_atom_Å": 0.2, "wavenumbers_cm-1": "64 94 111 159 184 204 245 264 314 331 402 432 441 461 609 729 1134 1274", "poses_and_their_eV_above_it_on_the_structures_mesh": [["Mo to 4 Mo; F to 1 Mo (×2); H to 1 Mo; O to 3 Mo", 0.0], ["Mo to 3 Mo; F to 2 Mo; F to 1 Mo; H to 1 Mo; O to 3 Mo", 0.18], ["Mo to 4 Mo; F to 1 Mo (×2); H to 2 Mo; O to 3 Mo", 0.19]], "structure_Å": "Mo1 0.00 0.00 2.09; F2 -1.05 -1.73 2.16; F3 1.48 -1.48 2.31; F4 1.05 0.93 3.35; H5 -1.82 0.32 1.99; O6 -0.33 1.96 1.34; Mo(s) -1.04 -1.67 0.04; Mo(s) -1.95 1.01 0.20; Mo(s) 1.70 -1.56 0.19; Mo(s) 0.90 0.99 -0.04; Mo(s) -0.15 3.59 0.07"}, "doubts": ["Some of these results are doubtful; see the notes after them."], "notes_on_the_results": {"doubts": ["In DFT 2 of its 5 starts didn't stay whole, and the lowest of those became MoHOF2* + F*, so this minimum may be a high and short-lived one, whose energy is no guide to how strongly the face binds it."]}, "run_times": ["a search for a fragment's poses with the learned potential PET-MAD (70 atoms): 541 s on 16 vCPUs (Intel Xeon).", "relaxations with a learned potential, and not DFT (70 atoms): 21 s on one shared H100.", "rev-vdW-DF2 relaxation of a slab, 6 runs (64 to 70 atoms): 29 to 387 s each on 16 vCPUs (AMD EPYC, Intel Xeon).", "rev-vdW-DF2 single point on a slab, with a search for lower electronic states, 3 runs (64 to 70 atoms): 19 to 247 s each on 16 vCPUs (AMD EPYC).", "r²SCAN+rVV10 single point on a slab, with a search for lower electronic states, 2 runs (64 to 70 atoms): 123 to 144 s each on 16 vCPUs (AMD EPYC).", "optB88-vdW single point on a slab, with a search for lower electronic states, 2 runs (64 to 70 atoms): 37 to 46 s each on 16 vCPUs (AMD EPYC).", "RPBE single point on a slab, with a search for lower electronic states, 2 runs (64 to 70 atoms): 32 to 49 s each on 16 vCPUs (AMD EPYC, Intel Xeon).", "rev-vdW-DF2 force constants of an adsorbate by finite differences in the DFT code (70 atoms): 433 s on 16 vCPUs (AMD EPYC)."]}